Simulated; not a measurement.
{"formula": "HoOF", "space_group": "R-3m", "property": "surface energy and band edges", "of": {"face": "(1 0 -1 1)", "termination": "F, with Ho at 1.25 Å beneath it as cut"}, "method": {"name": "r²SCAN on a slab, with HSE06 for the band edges that are marked so", "program": "our DFT code", "known_error": "In our tests on ten faces, ionisation energies were on average 0.4 eV off in HSE06 and 0.8 in r²SCAN, and up to 1.1 and 1.7 too low (MgO), and seven faces' affinities 0.3 and 0.4 eV off on average, and up to 0.9 and 1.2; the surface energy is untested."}, "notes": ["The band edges are the crystal's own, and leave out the face's states in the gap.", "The cut isn't flat, but goes round some atoms.", "The cut breaks 16.8 Ho–F (2.40 to 2.41 Å) and 8.4 Ho–O (2.24 Å) bonds per nm², for the two new faces together.", "The band edges leave out the 4f levels of Ho, which may really lie in the gap and set the ionisation energy or the affinity.", "The slab is bare and stoichiometric. A learned potential (PET-OMat) chose its cut and starting positions, from which r²SCAN relaxed it, with its middle held. A reconstruction may have been missed.", "The remaining notes are on the crystal's structure and ground state.", "Ho is calculated as trivalent, with its 4f electrons held in the core, so their moment and levels are left out. Its PAW file is pslibrary's, regenerated with an added f projector that was set by agreement with VASP.", "The gap in r²SCAN is usually too narrow, but the 4f levels that are left out, above all Pr's and Tb's, can really lie inside a wide gap, and make the real one narrower still."], "caution": "The crystal's structure or ground state is in some doubt; see the notes after the results.", "structure": {"cell": {"a": 3.765, "c": 18.729}, "sites": [["Ho", "6c", 0, 0, 0.2416], ["O", "6c", 0, 0, 0.1212], ["F", "6c", 0, 0, 0.3695]], "relaxed_in": "r²SCAN", "starting_structure": "a calculated one from the Materials Project", "slab": {"atoms": 42, "thickness_A": 22.5, "surface_cell": {"a": 3.77, "b": 6.61, "gamma": 106.5}}}, "values": {"surface_energy_J_per_m2": 1.16, "ionisation_energy_eV": 7.55, "electron_affinity_eV": 1.91, "ionisation_energy_hse06_eV": 8.3, "electron_affinity_hse06_eV": 1.53, "gap_at_face_eV": 5.42, "filled_surface_states_above_valence_top_eV": 0.22, "tensile_surface_stress_averaged_over_directions_N_per_m": 1.5, "outer_atoms_move_out_from_slab_middle_A": {"F": 0.03}}, "ground_state": {"method": "r²SCAN", "program": "our DFT code", "energy_above_hull_meV_per_atom": 0, "magnetic_order_without_4f_moments": "none"}, "notes_on_the_results": {"notes": ["The remaining notes are on the crystal's structure and ground state.", "Only estimates put some other structures of this formula higher, so one may still be lower. They rest on stored DFT results in VASP's r²SCAN, shifted by a fit to the scale of our DFT code's r²SCAN. Only the shift depends on structures that a learned potential relaxed."]}, "run_times": {"this_property": ["The learned potential PET-OMat, first guess at the structure, which DFT may not use (6 atoms): 8 s on 4 vCPUs (AMD EPYC).", "The learned potential PET-OMat, screening and relaxations of candidate slabs, 3 runs (at most 128 atoms): from 34 s (1 face) to 1.9 min (13 faces) on 16 vCPUs, summing to 3.1 min.", "Our DFT code, r²SCAN relaxation in a fixed cell (12 atoms, 25 k-points, cell with vacuum, 4 steps): 6 s on 4 vCPUs (Intel Xeon 6975P-C).", "Our DFT code, r²SCAN single point, 2 runs: 4 s (6 atoms, 144 k-points) and 12 s (12 atoms, 36 k-points, cell with vacuum) on 4 vCPUs.", "Our DFT code, r²SCAN relaxation in a fixed cell (18 atoms, 25 k-points, cell with vacuum, 3 steps): 13 s on 4 vCPUs (AMD EPYC).", "Our DFT code, r²SCAN relaxation in a fixed cell, 4 runs (15 k-points, cell with vacuum): from 14 s (30 atoms, 5 steps) to 24 s (42 atoms, 5 steps) on 16 vCPUs (AMD EPYC), summing to 69 s.", "Our DFT code, r²SCAN single point, 6 runs: from 7 s (12 atoms, 16 k-points, cell with vacuum) to 21 s (30 atoms, 8 k-points, cell with vacuum) on 4 vCPUs (AMD EPYC), summing to 78 s.", "Our DFT code, r²SCAN single point, 4 runs (cell with vacuum): from 10 s (30 atoms, 24 k-points) to 28 s (42 atoms, 24 k-points) on 16 vCPUs (AMD EPYC), summing to 76 s.", "Our DFT code, r²SCAN single point with band energies, 3 runs: from 5 s (6 atoms, 64 k-points, bands at 1 k-point) to 19 s (18 atoms, 36 k-points, bands at 16 k-points, cell with vacuum) on 4 vCPUs (AMD EPYC), summing to 29 s.", "Our DFT code, r²SCAN single point with band energies, 2 runs (42 atoms, cell with vacuum): 28 s (24 k-points, bands at 26 k-points) and 41 s (36 k-points, bands at 32 k-points) on 16 vCPUs (AMD EPYC).", "Our DFT code, HSE06 single point with band energies (6 atoms, 64 k-points, bands at 2 k-points): 11 s on 16 vCPUs (AMD EPYC).", "Our DFT code, HSE06 single point, 3 runs (cell with vacuum): from 16 s (12 atoms, 16 k-points) to 3.6 min (30 atoms, 8 k-points) on 16 vCPUs (AMD EPYC), summing to 7.3 min.", "Together these used 3.9 vCPU-hours.", "These runs were for 3 cuts of its faces together."]}}